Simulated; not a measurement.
{"formula": "Bi3Se4", "space_group": "Cmmm", "property": "plasma frequency and Fermi velocity", "method": {"name": "r²SCAN+rVV10", "program": "The DFT code and BoltzTraP2 26.3.1", "known_error": "In our tests on 28 metals, its plasma frequencies missed the measured ones by 13% in the median and were mostly too high, most of all in the magnets Fe and FeSn, at 1.7 and 2.6 times the measured."}, "notes": ["BoltzTraP2 interpolated the bands from 432 irreducible k-points. The sums over the Fermi surface are at 300 K, without spin–orbit coupling. The plasma frequency is Drude's, unscreened. All electrons are taken to have one mean free path λ, which isn't calculated. Correlations that make electrons heavier are left out."], "caution": "The crystal's structure or ground state is in some doubt; see the notes after the results.", "structure": {"cell": {"a": 8.435, "b": 11.666, "c": 4.25}, "sites": [["Bi", "2a", 0, 0, 0], ["Bi", "4f", 0.25, 0.25, 0.5], ["Se", "4h", 0.2448, 0, 0.5], ["Se", "4i", 0, 0.2543, 0]], "relaxed_in": "r²SCAN+rVV10", "starting_structure": "a calculated one from the Alexandria database"}, "values": {"plasma_frequency_eV": 4.84, "rms_fermi_velocity_1e5_m_per_s": 8.36, "resistivity_times_mean_free_path_1e-16_ohm_m2": 19.3, "lowest_plasma_frequency_eV": 4.37, "highest_plasma_frequency_eV": 5.1, "resistivity_times_mean_free_path_along_best_axis_1e-16_ohm_m2": 18.1, "resistivity_times_mean_free_path_along_worst_axis_1e-16_ohm_m2": 21.5}, "ground_state": {"method": "r²SCAN+rVV10", "program": "dft", "energy_above_hull_meV_per_atom": 89, "magnetic_order": "none"}, "notes_on_the_results": {"notes": ["The plasma frequency is 5.10 eV along c, 5.02 along a and 4.37 along b, with a root mean square of 4.84. On their own k-mesh, these sums have 0.38 states per eV and atom at the Fermi level.", "The resistivity times λ is 18.1 × 10⁻¹⁶ Ω m² along c, 18.5 along a and 21.5 along b, with a harmonic mean of 19.3.", "The remaining notes are on the crystal's structure and ground state.", "Another structure of this formula, one from Alexandria in space group R-3m, lies 13 meV per atom below the crystal.", "Spin–orbit coupling takes the ground state's density of states at the Fermi level from 0.39 to 0.28 per eV per atom."]}, "run_times": {"this_property": ["r²SCAN+rVV10 single point with band energies, 5 runs (7 atoms, 240 k-points): from 9 s (bands at 72 k-points) to 18 s (bands at 432 k-points) on 16 vCPUs (AMD EPYC), summing to 73 s.", "BoltzTraP2, band interpolation and Boltzmann transport, 3 runs (7 atoms, 3 bands): from 6 s (72 irreducible k-points) to 8 s (432 irreducible k-points) on 4 vCPUs (Intel Xeon), summing to 20 s.", "Together these used 21 vCPU-minutes."]}}